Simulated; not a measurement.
{"formula": "LiDyO2", "space_group": "Pnma", "property": "band gap under pressure", "method": {"name": "r²SCAN, from cells of slightly less and more volume with the shape and atoms relaxed, at 0 K", "program": "our DFT code", "known_error": "In our tests of r²SCAN on nine mostly stiff crystals without moments, the gap's dE/d ln V was on average 1.0 eV from the measured one and its dE/dP 7 meV per GPa, though a soft crystal's error per GPa can be many times that; none of those tests used our PAW files with 4f in the core."}, "notes": ["The remaining notes are on the crystal's structure and ground state.", "Dy is calculated as trivalent, with its 4f electrons held in the core, so their moment and levels are left out. Its PAW file is pslibrary's, regenerated with an added f projector that was set by agreement with VASP.", "The gap in r²SCAN is usually too narrow, but the 4f levels that are left out, above all Pr's and Tb's, can really lie inside a wide gap, and make the real one narrower still."], "caution": "Some of these results are doubtful; see the notes after them.", "values": {"gap_slope_with_pressure_meV_per_GPa": null, "gap_slope_with_log_volume_eV": null, "least_direct_gap_slope_with_log_volume_eV": null, "hydrostatic_bulk_modulus_GPa": 130}, "structure": {"cell": {"a": 11.147, "b": 3.366, "c": 5.266}, "sites": [["Li", "4c", 0.0665, 0.25, 0.0962], ["Dy", "4c", 0.3597, 0.25, 0.0457], ["O", "4c", 0.0266, 0.25, 0.7421], ["O", "4c", 0.2049, 0.25, 0.3056]], "relaxed_in": "r²SCAN", "starting_structure": "a calculated one from the Materials Project"}, "ground_state": {"method": "r²SCAN", "program": "our DFT code", "energy_above_hull_meV_per_atom": 0, "band_gap_eV": 5.31, "magnetic_order_without_4f_moments": "none"}, "notes_on_the_results": {"notes": ["With 2% less and more volume (steps of 0.02 in ln V), and the shape and atoms relaxed, the pressure changes by +2.70 and −2.49 GPa, which is a bulk modulus of 130 GPa. Each 1% of volume changes a by 0.30%, b by 0.33% and c by 0.37%.", "The r²SCAN gap changes by +29 meV when squeezed and by −80 meV when stretched. Those make no single slope. The squeezed side alone gives a dE/d ln V of −1.44 eV and the stretched side −4.00, and neither counts as a result.", "The least direct gap changes by +30 meV when squeezed and by −81 meV when stretched. Those make no single slope. The squeezed side alone gives a dE/d ln V of −1.49 eV and the stretched side −4.06, and neither counts as a result.", "The remaining notes are on the crystal's structure and ground state.", "Learned potentials relaxed some other structures of this formula and put them higher, and DFT didn't calculate them, so one may still be lower."]}, "run_times": {"this_property": ["Our DFT code, r²SCAN relaxation in a fixed cell, 6 runs (16 atoms, 216 k-points): from 10 s (2 steps) to 17 s (4 steps) on 16 vCPUs (AMD EPYC), summing to 83 s.", "Our DFT code, r²SCAN single point with band energies, 3 runs (16 atoms, 48 k-points): from 11 s (bands at 43 k-points) to 15 s (bands at 31 k-points) on 4 vCPUs (AMD EPYC), summing to 39 s.", "Together these used 25 vCPU-minutes."]}}